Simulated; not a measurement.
{"formula": "CaMg4S5", "space_group": "C2/m", "property": "spin–orbit splittings at the band edges", "method": {"name": "r²SCAN with spin–orbit coupling", "program": "dft", "known_error": "In our tests on 11 semiconductors with no atom heavier than tellurium, r²SCAN's split-off energies were typically 5% under the measured ones (in Carrier and Wei, arXiv:cond-mat/0403409), while its gaps are usually too narrow, and its spin splittings have had only one test against measurement (Sakano et al., arXiv:1205.3005)."}, "notes": ["The bands, and so the gap, were made self-consistent with spin–orbit coupling, with no atom moved.", "The crystal has an inversion, which with time reversal keeps every level twofold, so no band's spins are split.", "Coordinates of k are in the reciprocal axes of the conventional cell.", "The remaining notes are on the crystal's structure and ground state.", "The gap in r²SCAN is typically 20 to 30% too narrow, by our tests."], "structure": {"cell": {"a": 12.441, "b": 3.749, "c": 9.207, "beta": 119.47}, "sites": [["Ca", "2a", 0, 0, 0], ["Mg", "4i", 0.1991, 0, 0.7941], ["Mg", "4i", 0.4014, 0, 0.5979], ["S", "2c", 0, 0, 0.5], ["S", "4i", 0.2058, 0, 0.3109], ["S", "4i", 0.3936, 0, 0.1095]], "relaxed_in": "r²SCAN", "starting_structure": "a calculated one from the Alexandria database"}, "values": {"r²SCAN_gap_without_the_coupling_eV": 3.72, "r²SCAN_gap_with_the_coupling_eV": 3.69, "valence_top_at": "Γ", "conduction_bottom_at": "zone-boundary point k = (1, 0, 0)", "valence_split_off_energy_eV": 0.089, "valence_spin_splitting_meV": 0, "valence_spin_splitting_coefficient_α_eV_Å": 0, "conduction_spin_splitting_meV": 0, "conduction_spin_splitting_coefficient_α_eV_Å": 0}, "ground_state": {"method": "r²SCAN", "program": "dft", "energy_above_hull_meV_per_atom": 24, "magnetic_order": "none"}, "notes_on_the_results": {"notes": ["Without the coupling, the valence edge at Γ has three levels within 21 meV. With it, the second pair of levels there lies 15 meV lower than the first, and the third 98 meV lower. That fits one threefold level which the crystal field has split, with a split-off energy of 89 meV, though the levels' orbitals weren't examined.", "Without the coupling, the conduction edge isn't a threefold level that lies clear of the other bands, so it gets no split-off energy."]}, "run_times": {"this_property": ["r²SCAN+SOC single point with band energies (10 atoms, 54 k-points, with a search for the band edges over many further k-points): 10 s on 16 vCPUs (AMD EPYC)."]}}